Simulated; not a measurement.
{"formula": "K2Zn3AlF12", "space_group": "R-3m", "property": "electric field gradients and quadrupole couplings", "method": {"name": "r²SCAN", "program": "dft", "known_error": "In our tests on 74 crystals, none a known magnet or with a U, 83 quadrupole couplings lay typically 10% from the measured ones, but small ones can be far off, and in four salts with nearly degenerate d orbitals Fe's Mössbauer splittings were mostly 1.6 to 3 times too large."}, "notes": ["The gradients are for atoms at rest. Vzz is the tensor's principal value of largest size. A coupling is the size of eQVzz/h, for the isotope's tabulated quadrupole moment Q (Stone, IAEA, INDC(NDS)-0833, 2021). A site's number counts its element's sites in the structure's order.", "The gradients are those of the magnetic state, whose order, uneven filling of the orbitals or slight distortion can give a site a gradient or an asymmetry that the structure's symmetry forbids. Where it makes a site's atoms differ, the largest is given. An NQR line leaves out the hyperfine field of that order, which would split it.", "The remaining notes are on the crystal's structure and ground state.", "Without a U, r²SCAN can turn an insulating oxide or halide with moments into a metal.", "r²SCAN can give a metal moments that are too large, or that the real one lacks, and can choose the wrong order."], "caution": "Some of these results are doubtful; see the notes after them.", "values": {"sites": {"K": {"Vzz_1e21_V_per_m2": -0.41, "asymmetry": 0.0, "isotope": "39K", "quadrupole_coupling_size_MHz": 0.599, "highest_NQR_line_MHz": 0.3}, "Zn": {"Vzz_1e21_V_per_m2": -3.57, "asymmetry": 0.14, "isotope": "67Zn", "quadrupole_coupling_size_MHz": 10.5, "highest_NQR_line_MHz": 3.15}, "Al": {"Vzz_1e21_V_per_m2": 0.21, "asymmetry": 0.0, "Vzz_axis": "along c", "isotope": "27Al", "quadrupole_coupling_size_MHz": 0.752, "highest_NQR_line_MHz": 0.226}, "F1": {"Vzz_1e21_V_per_m2": 7.89, "asymmetry": 0.45}, "F2": {"Vzz_1e21_V_per_m2": 12.9, "asymmetry": 0.36}}}, "structure": {"cell": {"a": 7.129, "c": 17.664}, "sites": [["K", "6c", 0, 0, 0.3426], ["Zn", "9d", 0.5, 0, 0.5], ["Al", "3a", 0, 0, 0], ["F", "18h", 0.1211, 0.8789, 0.9433], ["F", "18h", 0.1289, 0.8711, 0.198]], "relaxed_in": "r²SCAN", "starting_structure": "a calculated one from the Alexandria database"}, "ground_state": {"method": "r²SCAN", "program": "dft", "energy_above_hull_meV_per_atom": 22, "magnetic_order": "ferromagnetic", "kind_of_order_is_decided_in_this_method": false}, "notes_on_the_results": {"notes": ["By Löwdin's projections, Al's p orbital along the axis of Vzz holds 0.38 electrons, and the two across it 0.37 each on average. These counts move charge from anions to cations, so they compare only between sites with like neighbours, and to about 0.03 electron. In our tests an imbalance of under 0.2 electron followed the gradient poorly.", "At K, Zn, F1 and F2, a coarser mesh of k-points may change the gradient by up to a quarter, or by 0.04 × 10²¹ V/m² where it is small.", "The remaining notes are on the crystal's structure and ground state.", "The crystal's relaxation moved far from the starting structure.", "The magnetic order is undecided, since a rougher run with opposed spins, which are slight within the atomic spheres, ended near or below parallel spins and wasn't followed up."]}, "run_times": {"this_property": ["r²SCAN single point with electric field gradients, 2 runs (18 atoms, spin-polarised): 31 s (7×7×7 k-mesh) and 81 s (9×9×9 k-mesh) on 16 vCPUs (Intel Xeon).", "r²SCAN single point (18 atoms, 7×7×7 k-mesh, spin-polarised): 64 s on 16 vCPUs (Intel Xeon).", "Together these used 47 vCPU-minutes."]}}